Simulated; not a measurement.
{"formula": "AuBiAs2", "space_group": "C2/m", "property": "Bader charges", "method": {"name": "r²SCAN, with Bader's analysis of the density", "program": "our DFT code", "known_error": "In our tests on over 100 crystals, our DFT code's and VASP's mean charges of an element differed by 0.01 e in the median, and by about 0.3 e at most, in perchlorates, where our DFT code's match a calculation with all the electrons."}, "notes": ["A Bader charge is not an oxidation state: in a salt it's usually smaller, and in an alloy it also counts how the atoms share the space.", "Our own script averages the atoms' charges, and gives any maximum of the density on a bond between two like atoms of a non-metal or metalloid to those atoms.", "Electrons between the atoms, as in an electride, count as an atom's unless the density has a maximum there.", "The values leave out spin–orbit coupling."], "structure": {"cell": {"a": 11.811, "b": 3.605, "c": 4.837, "beta": 110.63}, "sites": [["Au", "2a", 0, 0, 0], ["Bi", "2d", 0, 0.5, 0.5], ["As", "4i", 0.2334, 0, 0.1545]], "relaxed_in": "r²SCAN", "starting_structure": "a calculated one from the Alexandria database"}, "values": {"mean_charges_e": {"Au": -0.43, "Bi": 0.55, "As": -0.06}, "mean_basin_volumes_Å3": {"Au": 24.1, "Bi": 26.3, "As": 23.0}}, "ground_state": {"method": "r²SCAN", "program": "our DFT code", "energy_above_hull_meV_per_atom": 33, "magnetic_order": "none"}, "run_times": {"this_property": ["Our DFT code, r²SCAN single point with Bader charges (4 atoms, 2,520 k-points): 16 s on 16 vCPUs (AMD EPYC)."]}}